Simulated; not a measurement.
{"series": "Gases splitting across Si–N in hydrogenated amorphous silicon carbonitride (SiCN:H) with 21% H", "what_changes": "the gas", "about": "These values are gathered from the members' own records, and the series may have further members that aren't given here. A pair of members is compared in the methods that have both. The methods disagree on it if two put it in opposite orders, each by more than any stated margin, and it's otherwise too close to tell if one is within that margin. Signs are counted likewise. A percentage is null where the mean size is within the margin. Agreement between methods doesn't show that they're right.", "quantities": [{"quantity": "the lowest top over the free gas, in eV", "methods_and_checks": ["Plane-wave PAW DFT in VASP 6.6.1, at Γ, in periodic amorphous cells with no surface, which a learned potential quenched or annealed and DFT relaxed. The learned potential PET-MAD searched the bonds, and r²SCAN+rVV10 repeated a few. The other methods are single points at its structures. A molecule H–Y splits across a bond M–X, to give M–Y and X–H. It reacts, with no second one to help it, and energies have no zero-point term. A top is a path's highest saddle, and its barrier counts from the lowest minimum found before it, inside the film. A lowest value is among the few bonds that DFT repeated, and a typical one is a mean over about three near the potential's median. Energies over the free gas include the strain of making room in a cell of fixed volume, which a surface would spare, and which can outweigh the bonds' own energies in a dense film or for a large molecule. At a metal, Y usually ends among several cations, of which M is only one and needn't be the nearest, so a film's different bonds can give much the same products. In a silicate X may have no second Si, so that the reaction there cuts no bridge between two Si. These reactions missed our thin check against measurements: the lowest energies of reaction were about 1.1 eV (530%) too low, the measured ones lay between our lowest and typical ones, and one of three orders was wrong. In small molecules all four functionals put such tops about 0.2 eV (15%) under CCSD(T)'s, so their agreement doesn't bound the error. A typical value is also unsure by about 0.2 eV (11 to 27%), from the choice of bonds. In films with a metal, a harder search moved values by up to 0.4 eV (about half their size), and a large molecule's typical ones by far more."], "members": [{"member": "H₂", "r²SCAN+rVV10": 1.16, "r²SCAN": 1.24, "rev-vdW-DF2": 1.3, "PBE0-D3(BJ)": 0.99}, {"member": "NH₃", "note": "Of the 5 bonds studied, the molecule falls apart with no barrier once it's put there at 1. The lowest start with no barrier lies about 0.2 eV over the free gas, in r²SCAN+rVV10.", "r²SCAN+rVV10": -0.08, "r²SCAN": 0.21, "rev-vdW-DF2": 0.06, "PBE0-D3(BJ)": -0.22}, {"member": "H₂O", "r²SCAN+rVV10": -0.02, "r²SCAN": 0.21, "rev-vdW-DF2": 0.15, "PBE0-D3(BJ)": 0.0}, {"member": "HF", "r²SCAN+rVV10": -0.27, "r²SCAN": -0.1, "rev-vdW-DF2": -0.19, "PBE0-D3(BJ)": -0.16}, {"member": "HCl", "note": "Of the 4 bonds studied, the molecule splits at another bond first at 1. M and X stay bonded.", "r²SCAN+rVV10": -0.42, "r²SCAN": -0.11, "rev-vdW-DF2": -0.39, "PBE0-D3(BJ)": -0.42}], "agreement": {"margin": 0.1, "all methods": {"on_each_member's_sign": {"agree": 2, "disagree": 1, "too_close_to_tell": 2}, "on_each_pair's_order": {"agree": 7, "disagree": 0, "too_close_to_tell": 3}}, "r²SCAN against r²SCAN+rVV10": {"on_each_member's_sign": {"agree": 2, "disagree": 0, "too_close_to_tell": 3}, "on_each_pair's_order": {"agree": 8, "disagree": 0, "too_close_to_tell": 2}, "mean_difference": 0.216, "mean_absolute_difference_as_percent_of_the_mean_size": 55.4, "mean_absolute_difference_in_changes_between_members_as_percent_of_their_mean_size": 17.0}, "rev-vdW-DF2 against r²SCAN+rVV10": {"on_each_member's_sign": {"agree": 3, "disagree": 0, "too_close_to_tell": 2}, "on_each_pair's_order": {"agree": 9, "disagree": 0, "too_close_to_tell": 1}, "mean_difference": 0.112, "mean_absolute_difference_as_percent_of_the_mean_size": 28.7, "mean_absolute_difference_in_changes_between_members_as_percent_of_their_mean_size": 10.0}, "PBE0-D3(BJ) against r²SCAN+rVV10": {"on_each_member's_sign": {"agree": 3, "disagree": 0, "too_close_to_tell": 2}, "on_each_pair's_order": {"agree": 8, "disagree": 0, "too_close_to_tell": 2}, "mean_difference": -0.036, "mean_absolute_difference_as_percent_of_the_mean_size": 22.6, "mean_absolute_difference_in_changes_between_members_as_percent_of_their_mean_size": 21.1}}}, {"quantity": "the barrier at the bond with the lowest top, in eV", "methods_and_checks": ["Plane-wave PAW DFT in VASP 6.6.1, at Γ, in periodic amorphous cells with no surface, which a learned potential quenched or annealed and DFT relaxed. The learned potential PET-MAD searched the bonds, and r²SCAN+rVV10 repeated a few. The other methods are single points at its structures. A molecule H–Y splits across a bond M–X, to give M–Y and X–H. It reacts, with no second one to help it, and energies have no zero-point term. A top is a path's highest saddle, and its barrier counts from the lowest minimum found before it, inside the film. A lowest value is among the few bonds that DFT repeated, and a typical one is a mean over about three near the potential's median. Energies over the free gas include the strain of making room in a cell of fixed volume, which a surface would spare, and which can outweigh the bonds' own energies in a dense film or for a large molecule. At a metal, Y usually ends among several cations, of which M is only one and needn't be the nearest, so a film's different bonds can give much the same products. In a silicate X may have no second Si, so that the reaction there cuts no bridge between two Si. These reactions missed our thin check against measurements: the lowest energies of reaction were about 1.1 eV (530%) too low, the measured ones lay between our lowest and typical ones, and one of three orders was wrong. In small molecules all four functionals put such tops about 0.2 eV (15%) under CCSD(T)'s, so their agreement doesn't bound the error. A typical value is also unsure by about 0.2 eV (11 to 27%), from the choice of bonds. In films with a metal, a harder search moved values by up to 0.4 eV (about half their size), and a large molecule's typical ones by far more."], "members": [{"member": "H₂", "r²SCAN+rVV10": 0.75, "r²SCAN": 0.74, "rev-vdW-DF2": 0.87, "PBE0-D3(BJ)": 0.69}, {"member": "NH₃", "note": "Of the 5 bonds studied, the molecule falls apart with no barrier once it's put there at 1.", "r²SCAN+rVV10": 0.28, "r²SCAN": 0.28, "rev-vdW-DF2": 0.27, "PBE0-D3(BJ)": 0.27}, {"member": "H₂O", "r²SCAN+rVV10": 0.45, "r²SCAN": 0.45, "rev-vdW-DF2": 0.54, "PBE0-D3(BJ)": 0.44}, {"member": "HF", "r²SCAN+rVV10": 0.26, "r²SCAN": 0.26, "rev-vdW-DF2": 0.23, "PBE0-D3(BJ)": 0.27}, {"member": "HCl", "note": "Of the 4 bonds studied, the molecule splits at another bond first at 1. M and X stay bonded.", "r²SCAN+rVV10": 0.17, "r²SCAN": 0.19, "rev-vdW-DF2": 0.2, "PBE0-D3(BJ)": 0.18}], "agreement": {"margin": 0.1, "all methods": {"on_each_member's_sign": {"agree": 5, "disagree": 0}, "on_each_pair's_order": {"agree": 7, "disagree": 0, "too_close_to_tell": 3}}, "r²SCAN against r²SCAN+rVV10": {"on_each_member's_sign": {"agree": 5, "disagree": 0}, "on_each_pair's_order": {"agree": 7, "disagree": 0, "too_close_to_tell": 3}, "mean_difference": 0.002, "mean_absolute_difference_as_percent_of_the_mean_size": 1.6, "mean_absolute_difference_in_changes_between_members_as_percent_of_their_mean_size": 4.4}, "rev-vdW-DF2 against r²SCAN+rVV10": {"on_each_member's_sign": {"agree": 5, "disagree": 0}, "on_each_pair's_order": {"agree": 7, "disagree": 0, "too_close_to_tell": 3}, "mean_difference": 0.04, "mean_absolute_difference_as_percent_of_the_mean_size": 14.7, "mean_absolute_difference_in_changes_between_members_as_percent_of_their_mean_size": 29.6}, "PBE0-D3(BJ) against r²SCAN+rVV10": {"on_each_member's_sign": {"agree": 5, "disagree": 0}, "on_each_pair's_order": {"agree": 7, "disagree": 0, "too_close_to_tell": 3}, "mean_difference": -0.012, "mean_absolute_difference_as_percent_of_the_mean_size": 5.2, "mean_absolute_difference_in_changes_between_members_as_percent_of_their_mean_size": 11.9}}}, {"quantity": "the lowest energy of reaction, in eV", "methods_and_checks": ["Plane-wave PAW DFT in VASP 6.6.1, at Γ, in periodic amorphous cells with no surface, which a learned potential quenched or annealed and DFT relaxed. The learned potential PET-MAD searched the bonds, and r²SCAN+rVV10 repeated a few. The other methods are single points at its structures. A molecule H–Y splits across a bond M–X, to give M–Y and X–H. It reacts, with no second one to help it, and energies have no zero-point term. A top is a path's highest saddle, and its barrier counts from the lowest minimum found before it, inside the film. A lowest value is among the few bonds that DFT repeated, and a typical one is a mean over about three near the potential's median. Energies over the free gas include the strain of making room in a cell of fixed volume, which a surface would spare, and which can outweigh the bonds' own energies in a dense film or for a large molecule. At a metal, Y usually ends among several cations, of which M is only one and needn't be the nearest, so a film's different bonds can give much the same products. In a silicate X may have no second Si, so that the reaction there cuts no bridge between two Si. These reactions missed our thin check against measurements: the lowest energies of reaction were about 1.1 eV (530%) too low, the measured ones lay between our lowest and typical ones, and one of three orders was wrong. In small molecules all four functionals put such tops about 0.2 eV (15%) under CCSD(T)'s, so their agreement doesn't bound the error. A typical value is also unsure by about 0.2 eV (11 to 27%), from the choice of bonds. In films with a metal, a harder search moved values by up to 0.4 eV (about half their size), and a large molecule's typical ones by far more."], "members": [{"member": "H₂", "r²SCAN+rVV10": -0.89, "r²SCAN": -0.78, "rev-vdW-DF2": -0.73, "PBE0-D3(BJ)": -1.03}, {"member": "NH₃", "r²SCAN+rVV10": -1.17, "r²SCAN": -0.89, "rev-vdW-DF2": -1.02, "PBE0-D3(BJ)": -1.21}, {"member": "H₂O", "r²SCAN+rVV10": -1.79, "r²SCAN": -1.57, "rev-vdW-DF2": -1.59, "PBE0-D3(BJ)": -1.73}, {"member": "HF", "r²SCAN+rVV10": -2.2, "r²SCAN": -2.04, "rev-vdW-DF2": -1.95, "PBE0-D3(BJ)": -2.07}, {"member": "HCl", "r²SCAN+rVV10": -1.5, "r²SCAN": -1.18, "rev-vdW-DF2": -1.35, "PBE0-D3(BJ)": -1.61}], "agreement": {"margin": 0.1, "all methods": {"on_each_member's_sign": {"agree": 5, "disagree": 0}, "on_each_pair's_order": {"agree": 10, "disagree": 0}}, "r²SCAN against r²SCAN+rVV10": {"on_each_member's_sign": {"agree": 5, "disagree": 0}, "on_each_pair's_order": {"agree": 10, "disagree": 0}, "mean_difference": 0.218, "mean_absolute_difference_as_percent_of_the_mean_size": 14.4, "mean_absolute_difference_in_changes_between_members_as_percent_of_their_mean_size": 16.7}, "rev-vdW-DF2 against r²SCAN+rVV10": {"on_each_member's_sign": {"agree": 5, "disagree": 0}, "on_each_pair's_order": {"agree": 10, "disagree": 0}, "mean_difference": 0.182, "mean_absolute_difference_as_percent_of_the_mean_size": 12.1, "mean_absolute_difference_in_changes_between_members_as_percent_of_their_mean_size": 7.7}, "PBE0-D3(BJ) against r²SCAN+rVV10": {"on_each_member's_sign": {"agree": 5, "disagree": 0}, "on_each_pair's_order": {"agree": 10, "disagree": 0}, "mean_difference": -0.02, "mean_absolute_difference_as_percent_of_the_mean_size": 6.4, "mean_absolute_difference_in_changes_between_members_as_percent_of_their_mean_size": 21.9}}}, {"quantity": "a typical top over the free gas, in eV", "methods_and_checks": ["Plane-wave PAW DFT in VASP 6.6.1, at Γ, in periodic amorphous cells with no surface, which a learned potential quenched or annealed and DFT relaxed. The learned potential PET-MAD searched the bonds, and r²SCAN+rVV10 repeated a few. The other methods are single points at its structures. A molecule H–Y splits across a bond M–X, to give M–Y and X–H. It reacts, with no second one to help it, and energies have no zero-point term. A top is a path's highest saddle, and its barrier counts from the lowest minimum found before it, inside the film. A lowest value is among the few bonds that DFT repeated, and a typical one is a mean over about three near the potential's median. Energies over the free gas include the strain of making room in a cell of fixed volume, which a surface would spare, and which can outweigh the bonds' own energies in a dense film or for a large molecule. At a metal, Y usually ends among several cations, of which M is only one and needn't be the nearest, so a film's different bonds can give much the same products. In a silicate X may have no second Si, so that the reaction there cuts no bridge between two Si. These reactions missed our thin check against measurements: the lowest energies of reaction were about 1.1 eV (530%) too low, the measured ones lay between our lowest and typical ones, and one of three orders was wrong. In small molecules all four functionals put such tops about 0.2 eV (15%) under CCSD(T)'s, so their agreement doesn't bound the error. A typical value is also unsure by about 0.2 eV (11 to 27%), from the choice of bonds. In films with a metal, a harder search moved values by up to 0.4 eV (about half their size), and a large molecule's typical ones by far more."], "members": [{"member": "H₂", "note": "It's over 3 bonds. The potential found a path of this reaction's own at only 15 of 24 random bonds. M and X stay bonded at 1 of them.", "r²SCAN+rVV10": 2.44, "r²SCAN": 2.54, "rev-vdW-DF2": 2.42, "PBE0-D3(BJ)": 2.3}, {"member": "NH₃", "note": "It's over 3 bonds. The potential found a path of this reaction's own at only 12 of 24 random bonds. M and X stay bonded at 1 of them. A doubt at one of them: The path's stretches weren't all joined by saddles' own descents, so it may have a further hump.", "r²SCAN+rVV10": 2.59, "r²SCAN": 2.86, "rev-vdW-DF2": 2.64, "PBE0-D3(BJ)": 2.39}, {"member": "H₂O", "note": "It's over 3 bonds. The potential found a path of this reaction's own at only 15 of 24 random bonds. M and X stay bonded at 1 of them. A doubt at one of them: The path's own end is only 0.09 eV under its top, so the way on to the products' lowest form may pass higher.", "r²SCAN+rVV10": 1.59, "r²SCAN": 1.83, "rev-vdW-DF2": 1.61, "PBE0-D3(BJ)": 1.59}, {"member": "HF", "note": "It's over 2 bonds. The potential found a path of this reaction's own at only 12 of 24 random bonds. M and X stay bonded at 2 of them. A doubt at one of them: The path's own end is only 0.14 eV under its top, so the way on to the products' lowest form may pass higher.", "r²SCAN+rVV10": 0.91, "r²SCAN": 1.1, "rev-vdW-DF2": 0.94, "PBE0-D3(BJ)": 1.04}, {"member": "HCl", "note": "It's over 2 bonds. The potential found a path of this reaction's own at only 4 of 24 random bonds. Of the 3 typical bonds studied, the molecule splits at another bond first at 1. M and X stay bonded at 2 of them.", "r²SCAN+rVV10": 0.78, "r²SCAN": 1.1, "rev-vdW-DF2": 0.76, "PBE0-D3(BJ)": 0.73}], "agreement": {"margin": 0.1, "all methods": {"on_each_member's_sign": {"agree": 5, "disagree": 0}, "on_each_pair's_order": {"agree": 8, "disagree": 0, "too_close_to_tell": 2}}, "r²SCAN against r²SCAN+rVV10": {"on_each_member's_sign": {"agree": 5, "disagree": 0}, "on_each_pair's_order": {"agree": 9, "disagree": 0, "too_close_to_tell": 1}, "mean_difference": 0.224, "mean_absolute_difference_as_percent_of_the_mean_size": 13.5, "mean_absolute_difference_in_changes_between_members_as_percent_of_their_mean_size": 10.1}, "rev-vdW-DF2 against r²SCAN+rVV10": {"on_each_member's_sign": {"agree": 5, "disagree": 0}, "on_each_pair's_order": {"agree": 10, "disagree": 0}, "mean_difference": 0.012, "mean_absolute_difference_as_percent_of_the_mean_size": 1.7, "mean_absolute_difference_in_changes_between_members_as_percent_of_their_mean_size": 3.7}, "PBE0-D3(BJ) against r²SCAN+rVV10": {"on_each_member's_sign": {"agree": 5, "disagree": 0}, "on_each_pair's_order": {"agree": 9, "disagree": 0, "too_close_to_tell": 1}, "mean_difference": -0.052, "mean_absolute_difference_as_percent_of_the_mean_size": 6.3, "mean_absolute_difference_in_changes_between_members_as_percent_of_their_mean_size": 15.5}}}, {"quantity": "a typical barrier, in eV", "methods_and_checks": ["Plane-wave PAW DFT in VASP 6.6.1, at Γ, in periodic amorphous cells with no surface, which a learned potential quenched or annealed and DFT relaxed. The learned potential PET-MAD searched the bonds, and r²SCAN+rVV10 repeated a few. The other methods are single points at its structures. A molecule H–Y splits across a bond M–X, to give M–Y and X–H. It reacts, with no second one to help it, and energies have no zero-point term. A top is a path's highest saddle, and its barrier counts from the lowest minimum found before it, inside the film. A lowest value is among the few bonds that DFT repeated, and a typical one is a mean over about three near the potential's median. Energies over the free gas include the strain of making room in a cell of fixed volume, which a surface would spare, and which can outweigh the bonds' own energies in a dense film or for a large molecule. At a metal, Y usually ends among several cations, of which M is only one and needn't be the nearest, so a film's different bonds can give much the same products. In a silicate X may have no second Si, so that the reaction there cuts no bridge between two Si. These reactions missed our thin check against measurements: the lowest energies of reaction were about 1.1 eV (530%) too low, the measured ones lay between our lowest and typical ones, and one of three orders was wrong. In small molecules all four functionals put such tops about 0.2 eV (15%) under CCSD(T)'s, so their agreement doesn't bound the error. A typical value is also unsure by about 0.2 eV (11 to 27%), from the choice of bonds. In films with a metal, a harder search moved values by up to 0.4 eV (about half their size), and a large molecule's typical ones by far more."], "members": [{"member": "H₂", "note": "It's over 3 bonds. The potential found a path of this reaction's own at only 15 of 24 random bonds. M and X stay bonded at 1 of them.", "r²SCAN+rVV10": 1.73, "r²SCAN": 1.73, "rev-vdW-DF2": 1.7, "PBE0-D3(BJ)": 1.72}, {"member": "NH₃", "note": "It's over 3 bonds. The potential found a path of this reaction's own at only 12 of 24 random bonds. M and X stay bonded at 1 of them. A doubt at one of them: The path's stretches weren't all joined by saddles' own descents, so it may have a further hump.", "r²SCAN+rVV10": 2.12, "r²SCAN": 2.12, "rev-vdW-DF2": 2.06, "PBE0-D3(BJ)": 2.04}, {"member": "H₂O", "note": "It's over 3 bonds. The potential found a path of this reaction's own at only 15 of 24 random bonds. M and X stay bonded at 1 of them. A doubt at one of them: The path's own end is only 0.09 eV under its top, so the way on to the products' lowest form may pass higher.", "r²SCAN+rVV10": 1.79, "r²SCAN": 1.81, "rev-vdW-DF2": 1.69, "PBE0-D3(BJ)": 1.8}, {"member": "HF", "note": "It's over 2 bonds. The potential found a path of this reaction's own at only 12 of 24 random bonds. M and X stay bonded at 2 of them. A doubt at one of them: The path's own end is only 0.14 eV under its top, so the way on to the products' lowest form may pass higher.", "r²SCAN+rVV10": 1.66, "r²SCAN": 1.66, "rev-vdW-DF2": 1.61, "PBE0-D3(BJ)": 1.67}, {"member": "HCl", "note": "It's over 2 bonds. The potential found a path of this reaction's own at only 4 of 24 random bonds. Of the 3 typical bonds studied, the molecule splits at another bond first at 1. M and X stay bonded at 2 of them.", "r²SCAN+rVV10": 0.58, "r²SCAN": 0.6, "rev-vdW-DF2": 0.51, "PBE0-D3(BJ)": 0.63}], "agreement": {"margin": 0.1, "all methods": {"on_each_member's_sign": {"agree": 5, "disagree": 0}, "on_each_pair's_order": {"agree": 7, "disagree": 0, "too_close_to_tell": 3}}, "r²SCAN against r²SCAN+rVV10": {"on_each_member's_sign": {"agree": 5, "disagree": 0}, "on_each_pair's_order": {"agree": 8, "disagree": 0, "too_close_to_tell": 2}, "mean_difference": 0.008, "mean_absolute_difference_as_percent_of_the_mean_size": 0.5, "mean_absolute_difference_in_changes_between_members_as_percent_of_their_mean_size": 1.9}, "rev-vdW-DF2 against r²SCAN+rVV10": {"on_each_member's_sign": {"agree": 5, "disagree": 0}, "on_each_pair's_order": {"agree": 7, "disagree": 0, "too_close_to_tell": 3}, "mean_difference": -0.062, "mean_absolute_difference_as_percent_of_the_mean_size": 3.9, "mean_absolute_difference_in_changes_between_members_as_percent_of_their_mean_size": 5.0}, "PBE0-D3(BJ) against r²SCAN+rVV10": {"on_each_member's_sign": {"agree": 5, "disagree": 0}, "on_each_pair's_order": {"agree": 8, "disagree": 0, "too_close_to_tell": 2}, "mean_difference": -0.004, "mean_absolute_difference_as_percent_of_the_mean_size": 2.0, "mean_absolute_difference_in_changes_between_members_as_percent_of_their_mean_size": 8.7}}}, {"quantity": "a typical energy of reaction, in eV", "methods_and_checks": ["Plane-wave PAW DFT in VASP 6.6.1, at Γ, in periodic amorphous cells with no surface, which a learned potential quenched or annealed and DFT relaxed. The learned potential PET-MAD searched the bonds, and r²SCAN+rVV10 repeated a few. The other methods are single points at its structures. A molecule H–Y splits across a bond M–X, to give M–Y and X–H. It reacts, with no second one to help it, and energies have no zero-point term. A top is a path's highest saddle, and its barrier counts from the lowest minimum found before it, inside the film. A lowest value is among the few bonds that DFT repeated, and a typical one is a mean over about three near the potential's median. Energies over the free gas include the strain of making room in a cell of fixed volume, which a surface would spare, and which can outweigh the bonds' own energies in a dense film or for a large molecule. At a metal, Y usually ends among several cations, of which M is only one and needn't be the nearest, so a film's different bonds can give much the same products. In a silicate X may have no second Si, so that the reaction there cuts no bridge between two Si. These reactions missed our thin check against measurements: the lowest energies of reaction were about 1.1 eV (530%) too low, the measured ones lay between our lowest and typical ones, and one of three orders was wrong. In small molecules all four functionals put such tops about 0.2 eV (15%) under CCSD(T)'s, so their agreement doesn't bound the error. A typical value is also unsure by about 0.2 eV (11 to 27%), from the choice of bonds. In films with a metal, a harder search moved values by up to 0.4 eV (about half their size), and a large molecule's typical ones by far more."], "members": [{"member": "H₂", "note": "It's over 3 bonds. The potential found a path of this reaction's own at only 15 of 24 random bonds. M and X stay bonded at 1 of them.", "r²SCAN+rVV10": 1.36, "r²SCAN": 1.44, "rev-vdW-DF2": 1.47, "PBE0-D3(BJ)": 1.11}, {"member": "NH₃", "note": "It's over 3 bonds. The potential found a path of this reaction's own at only 12 of 24 random bonds. M and X stay bonded at 1 of them.", "r²SCAN+rVV10": 1.49, "r²SCAN": 1.77, "rev-vdW-DF2": 1.62, "PBE0-D3(BJ)": 1.28}, {"member": "H₂O", "note": "It's over 3 bonds. The potential found a path of this reaction's own at only 15 of 24 random bonds. M and X stay bonded at 1 of them.", "r²SCAN+rVV10": 0.95, "r²SCAN": 1.18, "rev-vdW-DF2": 1.09, "PBE0-D3(BJ)": 0.89}, {"member": "HF", "note": "It's over 2 bonds. The potential found a path of this reaction's own at only 12 of 24 random bonds. M and X stay bonded at 2 of them.", "r²SCAN+rVV10": 0.24, "r²SCAN": 0.42, "rev-vdW-DF2": 0.34, "PBE0-D3(BJ)": 0.33}, {"member": "HCl", "note": "It's over 3 bonds. The potential found a path of this reaction's own at only 4 of 24 random bonds. M and X stay bonded at 3 of them.", "r²SCAN+rVV10": 0.87, "r²SCAN": 1.2, "rev-vdW-DF2": 0.85, "PBE0-D3(BJ)": 0.69}], "agreement": {"margin": 0.1, "all methods": {"on_each_member's_sign": {"agree": 5, "disagree": 0}, "on_each_pair's_order": {"agree": 9, "disagree": 0, "too_close_to_tell": 1}}, "r²SCAN against r²SCAN+rVV10": {"on_each_member's_sign": {"agree": 5, "disagree": 0}, "on_each_pair's_order": {"agree": 9, "disagree": 0, "too_close_to_tell": 1}, "mean_difference": 0.22, "mean_absolute_difference_as_percent_of_the_mean_size": 22.4, "mean_absolute_difference_in_changes_between_members_as_percent_of_their_mean_size": 20.1}, "rev-vdW-DF2 against r²SCAN+rVV10": {"on_each_member's_sign": {"agree": 5, "disagree": 0}, "on_each_pair's_order": {"agree": 9, "disagree": 0, "too_close_to_tell": 1}, "mean_difference": 0.092, "mean_absolute_difference_as_percent_of_the_mean_size": 10.2, "mean_absolute_difference_in_changes_between_members_as_percent_of_their_mean_size": 11.7}, "PBE0-D3(BJ) against r²SCAN+rVV10": {"on_each_member's_sign": {"agree": 5, "disagree": 0}, "on_each_pair's_order": {"agree": 9, "disagree": 0, "too_close_to_tell": 1}, "mean_difference": -0.122, "mean_absolute_difference_as_percent_of_the_mean_size": 16.1, "mean_absolute_difference_in_changes_between_members_as_percent_of_their_mean_size": 27.8}}}]}